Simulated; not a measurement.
{"defect": "a vacancy of Si", "passivant": "2 H", "place": "1.8 Å into the amorphous SiO₂ from interface 1, amorphous InGaZnO₄ under amorphous SiO₂", "stack": "amorphous SiO₂ on amorphous InGaZnO₄", "series": ["H at one Si vacancy (at Si149, a vacancy of Si) in a stack of amorphous SiO₂ on amorphous InGaZnO₄, by the number of passivating atoms"], "model": "The clean cell has 245 atoms and is 11.0 × 11.0 Å in the plane. It repeats 14 Å of amorphous InGaZnO₄ and 12 Å of amorphous SiO₂, with no vacuum. The periodic stack has 14 Å of amorphous InGaZnO₄ and 12 Å of amorphous SiO₂, with two abrupt interfaces and no hydrogen. Both glasses were melted and quenched together, with walls to keep their cations from mixing, on the learned potential NEP89, and then annealed on the learned potential PET-MAD, while a restraint kept the layers from polarising along the normal. This one was chosen from 8 that r²SCAN relaxed, by their energies, gaps, built-in fields and odd coordinations. r²SCAN aged it by keeping whichever of 644 local disturbances lowered it, and relaxed its atoms and its period at a fixed area. The disorder of so small a cell leaves a built-in field of about 0.6 V/nm in the amorphous SiO₂, in r²SCAN. It is one model of many possible local structures.", "method": "Plane-wave PAW DFT in our DFT code, with waves that fade out about a cutoff of 510 eV and end at 561, the one k-point (¼, ¼, ¼) and 0.01 eV of Gaussian smearing. The meta-GGA r²SCAN and the screened hybrid HSE06 each relaxed all the atoms, at a fixed lattice. The learned potential PET-MAD, which knows no charge, relaxed 108 starts of the bare defect and 85 with the passivant, and proposed their forms. Rough neutral single points, and then the relaxed states' orbitals, suggested which charges could be stable with the Fermi level between about -0.5 and 4.2 eV on HSE06's scale below. No charge past ±4 was tried, nor past ±2 in a cell that differs from the clean one only by an O atom or an added H. r²SCAN relaxed the likeliest forms, and any that were built by rule, with the charge +4, +3, +2, +1, 0, −1, −2, −3 or −4 when bare and +4, +3, +2, +1, 0 or −2 with the passivant. In each charge that the bare defect or the passivated one held, it also relaxed any new form among the lowest two that another learned potential found from those forms and 32 or more distortions. For the bare and the passivated defect that search had two rounds, whose starts and forms are counted together, repeats included. The second had more and other distortions, and handed up to twice as many forms to r²SCAN. In the end, in the model of the images, one Gaussian and its dipole were replaced, unless that gave a lower energy, by three Gaussian charges of either sign, at the defect's centre and 4 Å above and below it, which add up to its own and are fitted to the far atoms' potential. The forms were then ranked again. HSE06 relaxed the lowest of them, and further starts. Each charge's lowest state was then solved again with a free spin and a search for lower electronic states. A charge counts only if it stays at the defect, and its periodic images are removed by this study's own solution of Komsa and Pasquarello's model for layered dielectrics. The single points are only of the charges that HSE06 holds. So small a cell can't show a shallow level. A layer's band edges are calculated apart, in the same functional on a k-mesh, and lined up by the potential at its inner atoms. They are the bulk material's, and lack a thin layer's confinement, though a monolayer's are those of the lone sheet. A crystal's have r²SCAN's shift from spin–orbit coupling, which nothing else has, and a glass's lie in the tails of its bands. No energy has vibrations or temperature.", "known_errors": "Against 10 measured activation energies of H₂'s reaction with dangling bonds and of the H's loss, with zero-point terms, HSE06 was 0.35 eV off on average (16% of their size). That missed our marks, but beat predicting no change between like cases. The others' mean misses were: HISS 0.36 eV (17%), r²SCAN 0.39 eV (18%). At the Si and Ge of a channel, its barriers counted from H₂ in the gas were on average 0.33 eV too low (21%), and its energies to free an H atom 0.48 eV too high (18%). Some of the measured barriers count from H₂ dissolved in the oxide, which could move that first error by 0.1 eV (6%) either way. Those are all in Si, SiGe, SiC or SiO₂, and no other material's, passivant's or step's energy was checked. r²SCAN's anharmonic X–H stretches were on average 2.6% from 12 measured ones, some of them on free surfaces. That failed our check, as it did no better between like cases than predicting no change. Against 10 measured levels of dangling bonds at Si and SiC under SiO₂, HSE06 was 0.58 eV off on average (28% of the gap). That failed our check, as it did no better between like cases than predicting no change. On Si its +1/0 levels were on average 0.31 eV too low (28%), and its 0/−1 levels 0.13 eV too high (12%). On SiC those of a C adatom over a second-layer C, which may not be the measured centre, were 2.01 eV too high (62%). Against 46 measured levels of main-group defects in bulk crystals, placed in the middle of such stacks' channels, HSE06 gave a value for 43, and was 0.13 eV off on average (7% of the gap). That missed our marks, but beat predicting no change between like cases. Against 24 measured levels of transition metals placed likewise, HSE06 was 0.18 eV off on average (13% of the gap). That passed our check. Against 9 measured levels in insulators, which are less surely assigned, HSE06 gave a value for 7, and was 0.54 eV off on average (8% of the insulator's calculated gap), mostly too low. That missed our marks, but beat predicting no change between like cases. Against 36 measured valence offsets at insulators, HSE06 was 0.73 eV off on average (36% of their size), mostly too low. That missed our marks, but beat predicting no change between like cases. HSE06's isotropic hyperfine couplings were a median of 22% from 9 measured ones. That missed our marks, but beat predicting no change between like cases. This stack's HSE06 barrier for holes from amorphous InGaZnO₄ into amorphous SiO₂, as a mean over its interfaces, is 0.81 eV (51%) under one laboratory's measurement. A 4×4 k-mesh moved r²SCAN's formation energies of seven defects by up to 0.03 eV (about 1%) in a stack on Si that is 12 Å wide, and a Si vacancy's by 0.18 eV (about 5%) in one of 11 Å. The search for forms had one round unless the method says two, and it can miss a lower one, above all in a glass. After one round, a harder search put some charge over 0.1 eV lower in r²SCAN in 18 of 70 random defects, by 0.55 eV on average (19% of those formation energies) and up to 1.3. After two, a third round did so in 8 of 50 others, by 0.47 eV on average (23% of those formation energies) and up to 1.0. A state with fewer than two unpaired electrons had our DFT code's light search for lower electronic states, and its standard one lowered none of 180 such states. In 139 defects, VASP's r²SCAN levels on the same structures differed by 0.02 eV on average (0.8% of the first layer's HSE06 gap). In 73 cases drawn at random, a wider search from another seed found a passivated form over 0.1 eV lower in r²SCAN for 21, by up to 3.44 eV (74% of its binding energy). In 69 cases, VASP's r²SCAN binding energy on the same structures differed by 0.03 eV on average (0.5%).", "notes": ["The lone interstitial: In HSE06's charge +1 it brings the new bond O93–H246.", "Bare: In HSE06's charge −3 a neighbouring Zn has moved into the vacant site and left its own, which makes another defect. So a level between such a charge and another joins two different defects.", "Bare: In HSE06 these atoms have left their sites in the clean stack, by up to 5.2 Å: in charge +2, O107, O194 and O200; in charge +1 and −2, O107 and O194; in charge 0, O107; in charge −4, Zn56, O107 and O194. The energies and levels of such a charge include that rearrangement.", "Bare: In charge −2 the atoms ended in different forms in HSE06 and r²SCAN, so part of their difference is one of structure.", "Bare: In HSE06's charge −2, −3 and −4 the stack has rebonded well beyond the defect, and an atom over 5 Å away has moved by over 1 Å. Its energy and levels include that rearrangement.", "Bare: In HSE06 the far atoms' potential fits the model of charge −3 and −4 poorly, so its correction is less sure.", "Bare: The defect may have further levels in its own layer's wider gap, since a charge whose orbital lies in the bands of amorphous InGaZnO₄ can't be kept on it here.", "Bare: At a level outside the gap of amorphous InGaZnO₄, one of the two charges would in time give its carrier to those bands. It stays at the defect here, since this thin cell's gap is wider or its own atoms hold it.", "With the passivant: In HSE06 these atoms have left their sites in the clean stack, by up to 5.0 Å: in charge +2, O107 and O194; in charge +1, 0 and −2, O107. The energies and levels of such a charge include that rearrangement.", "With the passivant: In HSE06's charge −2 the stack has rebonded well beyond the defect, and an atom over 5 Å away has moved by over 1 Å. Its energy and levels include that rearrangement.", "With the passivant: In HSE06 the far atoms' potential fits the model of charge −2 poorly, so its correction is less sure.", "With the passivant: The defect may have further levels in its own layer's wider gap, since a charge whose orbital lies in the bands of amorphous InGaZnO₄ can't be kept on it here."], "conventions": "Edges, levels and orbitals count from each functional's own valence edge of amorphous InGaZnO₄, where that layer comes nearest to the bare defect, though a lone interstitial inside that layer counts from the edge at its own place. A built-in field makes that edge vary with depth, which moves any energy that changes the charge. A binding energy is what it takes to remove the passivant, and a reaction energy is negative where passivation gives energy off. An energy at an edge or at mid-gap has the Fermi level there in amorphous InGaZnO₄, and each defect in its lowest held charge. Atoms keep their numbers in the clean stack, added ones follow those, and z runs across the layers. Each near atom is at its periodic image nearest the defect, so a bond may cross the cell's edge. An IAO charge is an atom's charge in our DFT code's intrinsic atomic orbitals.", "band_edges_eV": {"HSE06": {"amorphous InGaZnO₄": {"valence": 0.0, "conduction": 2.62}, "amorphous SiO₂": {"valence": -0.5, "conduction": 6.97}}, "HISS": {"amorphous InGaZnO₄": {"valence": 0.0, "conduction": 3.55}, "amorphous SiO₂": {"valence": -0.63, "conduction": 7.91}}, "TASK": {"amorphous InGaZnO₄": {"valence": 0.0, "conduction": 2.47}, "amorphous SiO₂": {"valence": -0.7, "conduction": 7.8}}, "r²SCAN": {"amorphous InGaZnO₄": {"valence": 0.0, "conduction": 1.51}, "amorphous SiO₂": {"valence": -0.52, "conduction": 5.84}}}, "binding_energy_eV": {"against 2 free H atoms": {"with both in charge +2": {"HSE06": 9.31, "HISS": 9.48, "r²SCAN": 9.34}, "with both in charge +1": {"HSE06": 8.78, "HISS": 9.19, "r²SCAN": 8.87}, "with both in charge 0": {"HSE06": 8.89, "HISS": 9.08, "r²SCAN": 9.03}, "with both in charge −2": {"HSE06": 9.05, "HISS": 9.08, "r²SCAN": 9.24}, "at the valence edge": {"HSE06": 9.31, "HISS": 9.48, "r²SCAN": 9.25}, "at mid-gap": {"HSE06": 9.01, "HISS": 9.37, "r²SCAN": 9.03}, "at the conduction edge": {"HSE06": 9.05, "HISS": 8.53, "r²SCAN": 9.24}}, "against 2 separate atoms of interstitial H, as found at one place 4.1 Å into the amorphous SiO₂": {"at the valence edge, where HSE06 gives that the charge +1": {"HSE06": 0.08, "r²SCAN": 1.83}, "at mid-gap, where HSE06 gives that the charge +1": {"HSE06": 2.4, "r²SCAN": 3.12}, "at the conduction edge, where HSE06 gives that the charge +1": {"HSE06": 5.06, "r²SCAN": 4.84}}}, "reaction_energy_at_mid-gap_eV": {"exchanging atoms with H₂ molecules": {"HSE06": -4.48, "HISS": -4.85, "r²SCAN": -4.36}}, "effect on the gap of amorphous InGaZnO₄": {"bare, it has a deep level in the gap; with the passivant, it has a deep level in the gap": ["HSE06", "HISS", "TASK", "r²SCAN"]}, "lowest_held_charges_as_the_Fermi_level_rises_through_that_gap": {"bare": {"HSE06": ["+2", "+1", "0", "−2"], "HISS": ["+2", "+1", "0", "−2", "−4"], "TASK": ["+2", "+1", "−2", "−4"], "r²SCAN": ["+1", "0", "−2"]}, "passivated": {"HSE06": ["+2", "0", "−2"], "HISS": ["+2", "+1", "0", "−2"], "TASK": ["+2", "−2"], "r²SCAN": ["+2", "+1", "0", "−2"]}}, "charge_transition_levels_eV": {"bare": {"+2/+1": {"HSE06": 1.01, "HISS": 1.66, "TASK": 0.15, "r²SCAN": -0.09}, "+1/0": {"HSE06": 1.64, "HISS": 1.9, "TASK": 1.62, "r²SCAN": 0.73}, "0/−1, which are never the lowest together in HSE06": {"HSE06": 2.36, "HISS": 2.78, "TASK": 1.03, "r²SCAN": 1.38}, "0/−2": {"r²SCAN": 1.2}, "−1/−2, which are never the lowest together in HSE06": {"r²SCAN": 1.02}, "−2/−3, which are never the lowest together in HSE06": {"HSE06": 3.77, "HISS": 4.23, "TASK": 2.1, "r²SCAN": 2.76}, "−2/−4": {"HSE06": 2.75, "HISS": 3.28, "TASK": 1.52, "r²SCAN": 1.8}, "−3/−4, which are never the lowest together in HSE06": {"HSE06": 1.72, "HISS": 2.32, "TASK": 0.94, "r²SCAN": 0.85}}, "passivated": {"+2/+1, which are never the lowest together in HSE06": {"HSE06": 1.54, "HISS": 1.95, "TASK": 1.18, "r²SCAN": 0.38}, "+2/0": {"HSE06": 1.54, "HISS": 1.98, "TASK": 1.02, "r²SCAN": 0.48}, "+1/0, which are never the lowest together in HSE06": {"HSE06": 1.54, "HISS": 2.01, "TASK": 0.86, "r²SCAN": 0.57}, "0/−2": {"HSE06": 1.98, "HISS": 2.44, "TASK": 0.91, "r²SCAN": 1.1}}}, "agreement_of_the_functionals": {"spread_of_the_binding_energy_at_mid-gap": "0.36 eV, or 4% of HSE06's binding energy", "all_give_the_reaction_with_the_elements_one_sign": true}, "bare_at_mid-gap_in_HSE06": [{"charge": "+1", "net_spin_moment_mu_B": 1, "atoms": [{"atom": "O107", "bonds_angstrom": {"O194": 1.221, "O200": 1.527}, "bond_angles_degrees": [110.8], "iao_charge": 0.18, "iao_charge_in_the_clean_stack": -0.91}, {"atom": "O200", "bonds_angstrom": {"O107": 1.527, "Si144": 1.665}, "bond_angles_degrees": [108.3], "iao_charge": -0.55, "iao_charge_in_the_clean_stack": -0.92}, {"atom": "O194", "bonds_angstrom": {"O107": 1.221}, "iao_charge": -0.08, "iao_charge_in_the_clean_stack": -0.96}, {"atom": "O105", "bonds_angstrom": {"Si174": 1.654, "Zn56": 1.943, "In30": 2.238}, "bond_angles_degrees": [106.0, 110.6, 117.7], "iao_charge": -0.98, "iao_charge_in_the_clean_stack": -0.95}, {"atom": "Ga1", "bonds_angstrom": {"O67": 1.84, "O241": 1.852, "O65": 1.879, "O245": 1.882}, "bond_angles_degrees": [88.2, 89.5, 104.3, 108.1, 134.2, 141.0], "iao_charge": 1.14, "iao_charge_in_the_clean_stack": 1.12}, {"atom": "In30", "bonds_angstrom": {"O127": 2.054, "O123": 2.107, "O176": 2.165, "O105": 2.238}, "bond_angles_degrees": [80.6, 100.7, 105.9, 110.9, 118.8, 138.2], "iao_charge": 1.33, "iao_charge_in_the_clean_stack": 1.3}, {"atom": "O202", "bonds_angstrom": {"Si157": 1.623, "Zn49": 2.043, "In25": 2.117}, "bond_angles_degrees": [99.7, 112.6, 147.2], "iao_charge": -1.0, "iao_charge_in_the_clean_stack": -0.91}, {"atom": "In36", "bonds_angstrom": {"O243": 2.077, "O209": 2.079, "O63": 2.127, "O66": 2.197, "O85": 2.206}, "iao_charge": 1.26, "iao_charge_in_the_clean_stack": 1.23}], "distances_across_the_defect_angstrom": {"O107–O194": 1.22, "O107–O200": 1.53, "O200–O194": 2.27, "O200–O105": 2.89, "O194–O105": 3.28, "O107–O105": 3.34}, "new_bonds_angstrom": {"Ga9–O231": 2.18, "In30–O105": 2.24, "In37–O130": 2.21, "Zn49–O61": 2.07, "Zn49–O202": 2.04, "Zn54–O108": 2.29, "O107–O194": 1.22, "O107–O200": 1.53}, "broken_bonds_angstrom": {"Ga1–O194": 6.7, "In30–O107": 4.29, "In30–O202": 2.77, "In36–O130": 2.87, "Zn49–O100": 3.03, "Zn49–O178": 2.83, "Zn54–O61": 2.96, "Zn56–O194": 5.08}, "largest_move_of_a_host_atom_angstrom": {"within 5 Å": 4.5, "beyond": 0.89}, "hirshfeld_spins": {"O194": 0.61, "O107": 0.39}, "hyperfine_couplings_MHz": [{"atom": "O194", "isotope": "O-17", "isotropic": -49.4, "principal_values": [-267.1, 51.4, 67.4]}, {"atom": "O107", "isotope": "O-17", "isotropic": -24.3, "principal_values": [-173.2, 42.0, 58.2]}, {"atom": "O200", "isotope": "O-17", "isotropic": 4.6, "principal_values": [-12.2, 2.8, 23.3]}, {"atom": "Si144", "isotope": "Si-29", "isotropic": -6.8, "principal_values": [-8.5, -6.1, -5.9]}], "localised_orbitals": [{"eV": -0.66, "spin": "up", "filling": 1.0, "share_on_the_near_atoms": 0.76, "largest_shares": {"O194": 0.29, "O107": 0.27, "O200": 0.14}}, {"eV": 3.82, "spin": "down", "filling": 0.0, "share_on_the_near_atoms": 0.75, "largest_shares": {"O194": 0.41, "O107": 0.26}}, {"eV": 5.33, "spin": "up", "filling": 0.0, "share_on_the_near_atoms": 0.83, "largest_shares": {"O200": 0.33, "O107": 0.32, "O194": 0.1}}, {"eV": 5.53, "spin": "down", "filling": 0.0, "share_on_the_near_atoms": 0.43, "largest_shares": {"O107": 0.16, "O200": 0.15, "O194": 0.06}}], "included_correction_for_periodic_images_eV": 0.16}], "passivated_in_HSE06": [{"charge": "+2", "net_spin_moment_mu_B": 2, "atoms": [{"atom": "H246", "bonds_angstrom": {"O200": 0.963}, "iao_charge": 0.42}, {"atom": "H247", "bonds_angstrom": {"O105": 0.992}, "iao_charge": 0.41}, {"atom": "O107", "bonds_angstrom": {"O194": 1.191}, "iao_charge": 0.01, "iao_charge_in_the_clean_stack": -0.91}, {"atom": "O200", "bonds_angstrom": {"H246": 0.963, "Si144": 1.669}, "bond_angles_degrees": [107.1], "iao_charge": -0.84, "iao_charge_in_the_clean_stack": -0.92}, {"atom": "O194", "bonds_angstrom": {"O107": 1.191}, "iao_charge": 0.02, "iao_charge_in_the_clean_stack": -0.96}, {"atom": "O105", "bonds_angstrom": {"H247": 0.992, "Si174": 1.675, "Zn56": 1.96}, "bond_angles_degrees": [111.9, 120.4, 126.6], "iao_charge": -0.91, "iao_charge_in_the_clean_stack": -0.95}, {"atom": "Ga1", "bonds_angstrom": {"O67": 1.838, "O241": 1.856, "O65": 1.857, "O245": 1.86}, "bond_angles_degrees": [87.2, 91.5, 102.6, 112.5, 126.7, 141.4], "iao_charge": 1.14, "iao_charge_in_the_clean_stack": 1.12}, {"atom": "In28", "bonds_angstrom": {"O131": 1.986, "O196": 2.125, "O136": 2.128, "O207": 2.154, "O212": 2.289}, "iao_charge": 1.31, "iao_charge_in_the_clean_stack": 1.3}], "distances_across_the_defect_angstrom": {"O107–O194": 1.19, "O200–O105": 2.61, "O107–O200": 2.75, "O200–O194": 3.05, "O194–O105": 3.67, "O107–O105": 4.06}, "new_bonds_angstrom": {"Ga9–O231": 2.22, "In26–O234": 2.47, "In28–O212": 2.29, "In37–O130": 2.21, "Zn49–O61": 2.14, "O105–H247": 0.99, "O107–O194": 1.19, "O200–H246": 0.96}, "broken_bonds_angstrom": {"Ga1–O194": 7.22, "In28–O223": 3.09, "In30–O107": 5.64, "In36–O130": 2.99, "Zn49–O178": 2.85, "Zn54–O61": 2.72, "Zn56–O194": 5.61}, "largest_move_of_a_host_atom_angstrom": {"within 5 Å": 5.07, "beyond": 0.69}, "hirshfeld_spins": {"O107": 0.98, "O194": 0.98}, "hyperfine_couplings_MHz": [{"atom": "O107", "isotope": "O-17", "isotropic": -41.0, "principal_values": [-90.9, -87.0, 54.9]}, {"atom": "O194", "isotope": "O-17", "isotropic": -39.8, "principal_values": [-89.9, -85.2, 55.7]}, {"atom": "H246", "isotope": "H-1", "isotropic": -0.3, "principal_values": [-4.8, -4.3, 8.4]}, {"atom": "H247", "isotope": "H-1", "isotropic": 0.0, "principal_values": [-2.3, -2.0, 4.4]}], "localised_orbitals": [{"eV": -0.96, "spin": "up", "filling": 1.0, "share_on_the_near_atoms": 0.73, "largest_shares": {"O107": 0.36, "O194": 0.36}}, {"eV": -0.94, "spin": "up", "filling": 1.0, "share_on_the_near_atoms": 0.91, "largest_shares": {"O107": 0.45, "O194": 0.45}}, {"eV": 4.21, "spin": "down", "filling": 0.0, "share_on_the_near_atoms": 0.86, "largest_shares": {"O194": 0.41, "O107": 0.4}}, {"eV": 4.25, "spin": "down", "filling": 0.0, "share_on_the_near_atoms": 0.86, "largest_shares": {"O194": 0.42, "O107": 0.42}}], "included_correction_for_periodic_images_eV": 0.47, "near_atoms_angstrom": {"H247": [0.63, -0.29, -0.09], "O200": [-0.35, 0.23, 1.09], "O105": [1.27, -0.48, -0.84], "H246": [0.35, 0.35, 1.74], "Si144": [-1.8, 0.48, 1.88], "Zn56": [1.38, 0.74, -2.36], "Si174": [2.52, -1.59, -0.83], "O137": [-2.69, 1.43, 0.94], "O194": [0.45, -2.54, 2.09], "O107": [0.35, -1.69, 2.93], "O101": [-2.69, -0.84, 2.04], "O67": [0.22, 2.29, -2.64], "O244": [1.87, -3.02, -0.5], "O191": [-1.3, 1.13, 3.28], "O135": [-3.56, -1.17, -0.43], "In30": [-1.28, -2.64, -2.38], "O116": [3.66, -1.23, 0.23], "Ga1": [-1.6, 2.54, -2.62], "Si169": [-3.04, 2.72, 0.07], "O109": [-1.78, 3.72, 0.21], "O243": [3.08, -1.5, -2.33], "O241": [-3.08, 2.35, -1.52], "O65": [-2.45, 1.64, -4.01], "O245": [-1.25, 4.36, -2.53], "O207": [3.69, -4.35, -1.88], "O212": [5.14, 3.25, -2.16], "O136": [-3.61, 5.25, -3.0], "O131": [-5.01, -5.18, -0.15], "In28": [-5.5, -5.49, -2.05], "O196": [5.01, 5.4, -4.11]}}, {"charge": "+1", "net_spin_moment_mu_B": 1, "atoms": [{"atom": "H246", "bonds_angstrom": {"O200": 0.962}, "iao_charge": 0.43}, {"atom": "H247", "bonds_angstrom": {"O105": 0.981}, "iao_charge": 0.41}, {"atom": "O107", "bonds_angstrom": {"O194": 1.296, "Ga1": 2.18}, "bond_angles_degrees": [117.8], "iao_charge": -0.17, "iao_charge_in_the_clean_stack": -0.91}, {"atom": "O200", "bonds_angstrom": {"H246": 0.962, "Si144": 1.66}, "bond_angles_degrees": [110.3], "iao_charge": -0.84, "iao_charge_in_the_clean_stack": -0.92}, {"atom": "O194", "bonds_angstrom": {"O107": 1.296, "Zn56": 2.124, "In30": 2.305}, "bond_angles_degrees": [108.8, 116.8, 134.3], "iao_charge": -0.31, "iao_charge_in_the_clean_stack": -0.96}, {"atom": "O105", "bonds_angstrom": {"H247": 0.981, "Si174": 1.651, "Zn56": 2.101}, "bond_angles_degrees": [105.7, 117.2, 123.5], "iao_charge": -0.89, "iao_charge_in_the_clean_stack": -0.95}, {"atom": "Ga1", "bonds_angstrom": {"O67": 1.875, "O241": 1.886, "O65": 1.891, "O245": 1.968, "O107": 2.18}, "iao_charge": 1.1, "iao_charge_in_the_clean_stack": 1.12}, {"atom": "In30", "bonds_angstrom": {"O127": 2.058, "O123": 2.102, "O176": 2.104, "O194": 2.305, "O202": 2.317}, "iao_charge": 1.3, "iao_charge_in_the_clean_stack": 1.3}], "distances_across_the_defect_angstrom": {"O107–O194": 1.3, "O194–O105": 2.61, "O200–O105": 2.71, "O107–O200": 3.03, "O200–O194": 3.2, "O107–O105": 3.28}, "new_bonds_angstrom": {"Ga1–O107": 2.18, "Ga9–O231": 2.16, "In30–O194": 2.31, "In37–O130": 2.3, "Zn49–O61": 2.09, "Zn49–O202": 2.15, "Zn54–O108": 2.27, "O105–H247": 0.98, "O107–O194": 1.3, "O200–H246": 0.96}, "broken_bonds_angstrom": {"Ga1–O194": 3.01, "In30–O107": 3.11, "Zn49–O100": 2.95, "Zn49–O178": 2.81, "Zn54–O61": 3.05}, "largest_move_of_a_host_atom_angstrom": {"within 5 Å": 2.41, "beyond": 0.79}, "hirshfeld_spins": {"O107": 0.55, "O194": 0.4}, "hyperfine_couplings_MHz": [{"atom": "O107", "isotope": "O-17", "isotropic": -49.9, "principal_values": [-252.4, 48.5, 54.2]}, {"atom": "O194", "isotope": "O-17", "isotropic": -45.5, "principal_values": [-194.5, 25.8, 32.2]}, {"atom": "In30", "isotope": "In-115", "isotropic": -58.5, "principal_values": [-62.5, -58.3, -54.6]}, {"atom": "Ga1", "isotope": "Ga-69", "isotropic": -23.7, "principal_values": [-25.2, -24.8, -21.0]}], "localised_orbitals": [{"eV": -0.58, "spin": "up", "filling": 1.0, "share_on_the_near_atoms": 0.35, "largest_shares": {"O107": 0.15, "O194": 0.12, "O201": 0.05, "O122": 0.05}}, {"eV": -0.27, "spin": "down", "filling": 1.0, "share_on_the_near_atoms": 0.77, "largest_shares": {"O107": 0.37, "O194": 0.28}}, {"eV": 2.94, "spin": "down", "filling": 0.0, "share_on_the_near_atoms": 0.94, "largest_shares": {"O107": 0.52, "O194": 0.37}}], "included_correction_for_periodic_images_eV": 0.16}, {"charge": "0", "net_spin_moment_mu_B": 0, "atoms": [{"atom": "H246", "bonds_angstrom": {"O200": 1.015}, "iao_charge": 0.37}, {"atom": "H247", "bonds_angstrom": {"O105": 0.982}, "iao_charge": 0.41}, {"atom": "O107", "bonds_angstrom": {"O194": 1.441, "Ga1": 1.941}, "bond_angles_degrees": [114.3], "iao_charge": -0.45, "iao_charge_in_the_clean_stack": -0.91}, {"atom": "O200", "bonds_angstrom": {"H246": 1.015, "Si144": 1.622}, "bond_angles_degrees": [107.8], "iao_charge": -0.87, "iao_charge_in_the_clean_stack": -0.92}, {"atom": "O194", "bonds_angstrom": {"O107": 1.441, "Zn56": 1.989, "In30": 2.154}, "bond_angles_degrees": [101.6, 115.7, 140.5], "iao_charge": -0.56, "iao_charge_in_the_clean_stack": -0.96}, {"atom": "O105", "bonds_angstrom": {"H247": 0.982, "Si174": 1.638, "Zn56": 2.174}, "bond_angles_degrees": [101.6, 115.8, 124.8], "iao_charge": -0.89, "iao_charge_in_the_clean_stack": -0.95}, {"atom": "Ga1", "bonds_angstrom": {"O67": 1.89, "O65": 1.906, "O241": 1.908, "O107": 1.941, "O245": 2.17}, "iao_charge": 1.1, "iao_charge_in_the_clean_stack": 1.12}, {"atom": "In30", "bonds_angstrom": {"O127": 2.059, "O176": 2.138, "O123": 2.147, "O194": 2.154, "O202": 2.427}, "iao_charge": 1.31, "iao_charge_in_the_clean_stack": 1.3}], "distances_across_the_defect_angstrom": {"O107–O194": 1.44, "O107–O200": 2.5, "O200–O105": 2.64, "O194–O105": 2.8, "O200–O194": 3.09, "O107–O105": 3.3}, "new_bonds_angstrom": {"Ga1–O107": 1.94, "Ga9–O231": 2.18, "In30–O194": 2.15, "In37–O130": 2.28, "Zn49–O61": 2.09, "Zn49–O202": 2.09, "Zn53–O123": 2.29, "Zn54–O108": 2.28, "O105–H247": 0.98, "O107–O194": 1.44, "O200–H246": 1.02}, "broken_bonds_angstrom": {"Ga1–O194": 2.86, "In30–O107": 3.07, "Zn49–O100": 3.01, "Zn49–O178": 2.8, "Zn54–O61": 3.02}, "largest_move_of_a_host_atom_angstrom": {"within 5 Å": 2.44, "beyond": 0.83}, "localised_orbitals": [{"eV": 0.0, "spin": "both", "filling": 1.0, "share_on_the_near_atoms": 0.6, "largest_shares": {"O107": 0.25, "O194": 0.23, "O130": 0.05}}, {"eV": 0.42, "spin": "both", "filling": 1.0, "share_on_the_near_atoms": 0.92, "largest_shares": {"O107": 0.4, "O194": 0.36}}], "included_correction_for_periodic_images_eV": -0.01}, {"charge": "−2", "net_spin_moment_mu_B": 0, "atoms": [{"atom": "H246", "bonds_angstrom": {"O105": 0.98}, "iao_charge": 0.41}, {"atom": "H247", "bonds_angstrom": {"O200": 1.035}, "iao_charge": 0.37}, {"atom": "O107", "bonds_angstrom": {"Ga1": 1.924, "Zn56": 1.939, "In30": 2.189}, "bond_angles_degrees": [95.7, 96.5, 119.4], "iao_charge": -0.93, "iao_charge_in_the_clean_stack": -0.91}, {"atom": "O200", "bonds_angstrom": {"H247": 1.035, "Si144": 1.606}, "bond_angles_degrees": [114.2], "iao_charge": -0.88, "iao_charge_in_the_clean_stack": -0.92}, {"atom": "O194", "bonds_angstrom": {"Ga11": 1.86, "Ga14": 1.93, "Ga1": 2.015, "In30": 2.277}, "bond_angles_degrees": [91.3, 96.2, 98.3, 105.6, 108.0, 151.3], "iao_charge": -0.79, "iao_charge_in_the_clean_stack": -0.96}, {"atom": "O105", "bonds_angstrom": {"H246": 0.98, "Si174": 1.646, "Zn56": 2.171}, "bond_angles_degrees": [101.7, 109.8, 122.1], "iao_charge": -0.9, "iao_charge_in_the_clean_stack": -0.95}, {"atom": "Ga1", "bonds_angstrom": {"O107": 1.924, "O65": 1.932, "O67": 1.967, "O241": 1.988, "O194": 2.015}, "iao_charge": 1.08, "iao_charge_in_the_clean_stack": 1.12}, {"atom": "O245", "bonds_angstrom": {"Si157": 1.635, "Zn52": 2.005, "In25": 2.141}, "bond_angles_degrees": [91.3, 99.9, 136.0], "iao_charge": -1.0, "iao_charge_in_the_clean_stack": -0.96}], "distances_across_the_defect_angstrom": {"O107–O200": 2.46, "O107–O194": 2.53, "O200–O105": 2.62, "O107–O105": 2.78, "O194–O105": 4.76, "O200–O194": 4.97}, "new_bonds_angstrom": {"Ga1–O107": 1.92, "Ga9–O231": 2.06, "Ga11–O194": 1.86, "Ga14–O194": 1.93, "In25–O245": 2.14, "In30–O194": 2.28, "In32–O65": 2.19, "In37–O130": 2.19, "In39–O88": 2.21, "In40–O224": 2.31, "Zn49–O61": 2.1, "Zn49–O202": 1.96, "Zn53–O123": 2.17, "Zn56–O107": 1.94, "O105–H246": 0.98, "O200–H247": 1.03}, "broken_bonds_angstrom": {"Ga1–O245": 4.21, "Ga5–O69": 2.62, "Ga7–O68": 3.11, "Ga11–O176": 2.63, "In25–O202": 2.66, "In26–O79": 3.19, "In32–O237": 2.97, "In40–O88": 3.15, "Zn49–O100": 2.57, "Zn49–O178": 2.44, "Zn52–O64": 2.39, "Zn56–O130": 2.87, "Zn56–O194": 3.12, "Zn60–O62": 3.14}, "largest_move_of_a_host_atom_angstrom": {"within 5 Å": 2.49, "beyond": 1.4}, "included_correction_for_periodic_images_eV": 0.19}], "hydrogen's_vibrations_in_r²SCAN": {"charge": "+2", "stretches_with_only_that_bond's_atoms_moving_per_cm": [{"bond": "O105–H247", "length_angstrom": 0.995, "with_H": {"harmonic": 3119, "anharmonic_fundamental": 2748}, "with_D": {"harmonic": 2271, "anharmonic_fundamental": 2078}}], "harmonic_modes_of_its_H_with_all_other_atoms_held_per_cm": [358, 771, 1042, 1175, 3021, 3663], "their_zero_point_energy_eV": {"H": 0.622, "D": 0.44}}, "higher_forms_with_the_passivant": {"charge +2": {"r²SCAN": [{"eV_higher": 0.13, "net_spin_moment_mu_B": 2, "new_bonds_angstrom": {"Ga9–O231": 2.21, "In26–O234": 2.45, "In28–O212": 2.29, "In30–O194": 2.46, "Zn49–O61": 2.14, "O105–H247": 0.99, "O107–O194": 1.2, "O200–H246": 0.96}, "broken_bonds_angstrom": {"Ga1–O194": 5.3, "In28–O223": 3.02, "In30–O107": 3.43, "In36–O130": 2.8, "Zn49–O178": 2.79, "Zn54–O61": 2.78, "Zn56–O194": 4.18}}, {"eV_higher": 0.47, "net_spin_moment_mu_B": 2, "new_bonds_angstrom": {"Ga9–O231": 2.2, "Zn49–O61": 2.16, "Zn54–O108": 2.29, "O105–H247": 0.99, "O107–O194": 1.21, "O200–H246": 0.96}, "broken_bonds_angstrom": {"Ga1–O194": 2.93, "Zn49–O178": 2.71, "Zn54–O61": 2.87, "Zn56–O194": 2.87}}, {"eV_higher": 1.12, "net_spin_moment_mu_B": 0, "new_bonds_angstrom": {"Ga9–O231": 2.16, "In26–O234": 2.42, "In28–O212": 2.39, "Zn49–O61": 2.09, "Zn49–O202": 2.23, "Zn54–O108": 2.23, "O105–H246": 0.99, "O107–O194": 1.3, "O200–H247": 0.97}, "broken_bonds_angstrom": {"Ga11–O176": 2.76, "In28–O223": 2.7, "Zn49–O100": 2.93, "Zn49–O178": 2.79, "Zn54–O61": 3.18}}, {"eV_higher": 1.31, "net_spin_moment_mu_B": 0, "new_bonds_angstrom": {"Ga9–O231": 2.14, "Zn49–O61": 2.08, "Zn49–O202": 2.14, "Zn54–O108": 2.27, "Zn56–O107": 2.15, "O105–H247": 0.99, "O107–O194": 1.3, "O200–H246": 0.97}, "broken_bonds_angstrom": {"Ga20–O242": 2.6, "Zn49–O100": 2.92, "Zn49–O178": 2.86, "Zn54–O61": 3.02, "Zn56–O194": 2.87}}, {"eV_higher": 1.35, "net_spin_moment_mu_B": 0, "new_bonds_angstrom": {"Ga1–O107": 2.07, "Ga9–O231": 2.13, "In30–O194": 2.29, "Zn49–O61": 2.08, "Zn49–O202": 2.12, "Zn54–O108": 2.28, "O105–H247": 0.99, "O107–O194": 1.36, "O200–H246": 0.98}, "broken_bonds_angstrom": {"Ga1–O194": 2.95, "Ga20–O242": 2.62, "In30–O107": 3.13, "Zn49–O100": 2.94, "Zn49–O178": 2.88, "Zn54–O61": 3.03}}, {"eV_higher": 1.38, "net_spin_moment_mu_B": 0, "new_bonds_angstrom": {"Ga9–O231": 2.23, "Zn49–O61": 2.19, "Zn54–O108": 2.21, "O105–H246": 0.98, "O107–O194": 1.43, "O107–O200": 1.46, "O176–H247": 0.98}, "broken_bonds_angstrom": {"Ga11–O176": 2.84, "In30–O107": 3.08, "Zn49–O178": 2.52, "Zn54–O61": 3.0}}, {"eV_higher": 1.46, "net_spin_moment_mu_B": 0, "new_bonds_angstrom": {"Ga9–O231": 2.19, "In26–O234": 2.42, "In28–O212": 2.28, "In30–O194": 2.29, "Zn49–O61": 2.15, "O105–H247": 1.0, "O107–O194": 1.23, "O200–H246": 0.96}, "broken_bonds_angstrom": {"Ga1–O194": 5.35, "In28–O223": 3.08, "In30–O107": 2.95, "In36–O130": 2.81, "Zn49–O178": 2.81, "Zn54–O61": 2.61, "Zn56–O194": 4.13}}, {"eV_higher": 1.64, "net_spin_moment_mu_B": 0, "new_bonds_angstrom": {"Ga9–O231": 2.22, "In26–O234": 2.46, "In28–O212": 2.31, "Zn49–O61": 2.14, "O105–H247": 1.0, "O107–O194": 1.21, "O200–H246": 0.97}, "broken_bonds_angstrom": {"Ga1–O194": 7.23, "In28–O223": 3.01, "In30–O107": 5.64, "In36–O130": 2.8, "Zn49–O178": 2.79, "Zn54–O61": 2.78, "Zn56–O194": 5.61}}, {"eV_higher": 1.91, "net_spin_moment_mu_B": 0, "new_bonds_angstrom": {"O105–H247": 0.98, "O107–O200": 1.41, "O194–H246": 0.99}}, {"eV_higher": 2.18, "net_spin_moment_mu_B": 0, "new_bonds_angstrom": {"Ga9–O231": 2.16, "In30–O105": 2.17, "Zn49–O61": 2.1, "Zn49–O202": 2.07, "Zn54–O108": 2.17, "O107–O194": 1.44, "O107–O200": 1.45, "O123–H247": 1.0, "O176–H246": 0.98}, "broken_bonds_angstrom": {"Ga11–O176": 2.83, "Ga20–O242": 2.73, "In30–O107": 2.58, "In30–O202": 3.14, "Zn49–O100": 3.11, "Zn49–O178": 2.85, "Zn54–O61": 3.21}}, {"eV_higher": 2.57, "net_spin_moment_mu_B": 0, "new_bonds_angstrom": {"Ga9–O231": 2.17, "In30–O105": 2.22, "Zn49–O61": 2.09, "Zn49–O202": 2.11, "Zn54–O108": 2.22, "O107–O194": 1.42, "O107–O200": 1.46, "O123–H246": 0.99, "O244–H247": 0.99}, "broken_bonds_angstrom": {"Ga20–O242": 2.63, "In30–O107": 2.56, "In30–O202": 2.96, "Zn49–O100": 3.01, "Zn49–O178": 2.83, "Zn54–O61": 2.98}}, {"eV_higher": 3.77, "net_spin_moment_mu_B": 0, "new_bonds_angstrom": {"Ga9–O231": 2.17, "In30–O105": 2.36, "Zn49–O61": 2.1, "Zn49–O202": 2.17, "Zn54–O108": 2.2, "O107–O194": 1.41, "O107–O200": 1.46, "O116–H247": 0.98, "O244–H246": 0.98}, "broken_bonds_angstrom": {"Ga20–O242": 2.67, "In30–O107": 3.14, "Zn49–O100": 2.98, "Zn49–O178": 2.69, "Zn54–O61": 3.17}}]}, "charge +1": {"r²SCAN": [{"eV_higher": 0.13, "net_spin_moment_mu_B": 1, "new_bonds_angstrom": {"Ga9–O231": 2.16, "Zn49–O61": 2.09, "Zn49–O202": 2.18, "Zn54–O108": 2.24, "Zn56–O107": 2.13, "O105–H247": 0.98, "O107–O194": 1.32, "O200–H246": 0.97}, "broken_bonds_angstrom": {"Ga20–O242": 2.6, "Zn49–O100": 2.88, "Zn49–O178": 2.81, "Zn54–O61": 3.06, "Zn56–O194": 2.81}}, {"eV_higher": 0.18, "net_spin_moment_mu_B": 1, "new_bonds_angstrom": {"Zn54–O108": 2.25, "O105–H247": 0.99, "O107–O194": 1.32, "O200–H246": 0.96}, "broken_bonds_angstrom": {"Zn54–O61": 2.75}}, {"eV_higher": 0.22, "net_spin_moment_mu_B": 1, "new_bonds_angstrom": {"Ga9–O231": 2.15, "In26–O234": 2.48, "Zn49–O61": 2.09, "Zn49–O202": 2.21, "Zn54–O108": 2.29, "O105–H247": 0.98, "O107–O194": 1.32, "O200–H246": 0.98}, "broken_bonds_angstrom": {"Ga1–O194": 2.81, "Zn49–O100": 2.8, "Zn49–O178": 2.8, "Zn54–O61": 2.94}}, {"eV_higher": 0.66, "net_spin_moment_mu_B": 1, "new_bonds_angstrom": {"Zn54–O108": 2.2, "O105–H247": 0.97, "O107–O200": 1.33, "O194–H246": 0.97}, "broken_bonds_angstrom": {"Ga11–O176": 2.58, "In30–O107": 2.66, "Zn54–O61": 2.87}}, {"eV_higher": 0.94, "net_spin_moment_mu_B": 1, "new_bonds_angstrom": {"Ga9–O231": 2.18, "In26–O234": 2.4, "In28–O212": 2.34, "In30–O194": 2.09, "Zn49–O61": 2.07, "Zn49–O202": 2.13, "O105–H247": 1.0, "O107–O194": 1.32, "O200–H246": 0.96}, "broken_bonds_angstrom": {"Ga1–O194": 4.8, "In28–O223": 2.87, "In30–O107": 2.86, "In36–O130": 2.78, "Zn49–O100": 2.9, "Zn49–O178": 2.84, "Zn54–O61": 2.78, "Zn56–O194": 3.82}}]}, "charge 0": {"r²SCAN": [{"eV_higher": 0.35, "net_spin_moment_mu_B": 0, "new_bonds_angstrom": {"Ga9–O231": 2.16, "Zn49–O61": 2.07, "Zn49–O202": 2.11, "Zn54–O108": 2.28, "Zn56–O107": 2.07, "O107–O194": 1.46, "O194–H246": 1.04, "O200–H247": 1.03}, "broken_bonds_angstrom": {"Ga20–O242": 2.69, "Zn49–O100": 2.96, "Zn49–O178": 2.79, "Zn54–O61": 2.95, "Zn56–O194": 2.75}}, {"eV_higher": 0.49, "net_spin_moment_mu_B": 0, "new_bonds_angstrom": {"O105–H247": 1.0, "O107–O194": 1.47, "O200–H246": 0.99}}, {"eV_higher": 0.53, "net_spin_moment_mu_B": 0, "new_bonds_angstrom": {"Ga1–O107": 2.16, "Ga9–O231": 2.15, "Ga14–O194": 2.08, "In25–O245": 2.25, "In30–O194": 2.11, "In37–O130": 2.2, "Zn49–O61": 2.11, "Zn49–O202": 2.02, "Zn53–O123": 2.18, "O105–H246": 0.98, "O107–O200": 1.49, "O127–H247": 0.98}, "broken_bonds_angstrom": {"Ga1–O245": 3.88, "Zn49–O100": 2.73, "Zn49–O178": 2.58}}, {"eV_higher": 0.56, "net_spin_moment_mu_B": 0, "new_bonds_angstrom": {"O107–O194": 1.47, "O107–H246": 1.05, "O200–H247": 0.96}}, {"eV_higher": 0.71, "net_spin_moment_mu_B": 0, "new_bonds_angstrom": {"O107–H246": 1.01, "O107–H247": 1.02, "O194–O200": 1.48}, "broken_bonds_angstrom": {"Zn56–O194": 2.92}}, {"eV_higher": 1.11, "net_spin_moment_mu_B": 0, "new_bonds_angstrom": {"Ga1–O107": 2.1, "Ga9–O231": 2.25, "Ga11–O194": 2.07, "Ga14–O194": 2.14, "In25–O245": 2.14, "In30–O105": 2.21, "In30–O194": 2.17, "Zn49–O61": 2.2, "Zn49–O202": 2.03, "O107–O200": 1.48, "O127–H246": 0.98, "O176–H247": 1.06, "O202–H247": 1.38}, "broken_bonds_angstrom": {"Ga1–O245": 4.07, "Ga11–O176": 2.63, "In25–O202": 2.93, "In30–O202": 3.02, "In37–O67": 2.67, "Zn49–O100": 2.43, "Zn56–O194": 2.51}}, {"eV_higher": 2.01, "net_spin_moment_mu_B": 0, "new_bonds_angstrom": {"Ga1–O107": 2.01, "Ga9–O231": 2.16, "In30–O105": 2.23, "In30–O194": 2.17, "In30–O244": 2.37, "In37–O130": 2.17, "Zn49–O61": 2.01, "Zn49–O202": 2.09, "Zn52–O179": 2.28, "Zn53–O123": 2.16, "Zn54–O108": 2.24, "O107–O200": 1.48, "O176–H246": 1.03, "O194–H247": 0.98}, "broken_bonds_angstrom": {"Ga1–O245": 3.97, "Ga20–O242": 2.84, "In30–O176": 3.07, "In30–O202": 3.83, "In37–O67": 3.41, "Zn49–O100": 3.12, "Zn49–O178": 2.93, "Zn52–O64": 3.04, "Zn54–O61": 2.91, "Zn56–O130": 3.42, "Zn56–O194": 2.86}}, {"eV_higher": 2.8, "net_spin_moment_mu_B": 0, "new_bonds_angstrom": {"Ga1–O107": 2.07, "Ga9–O231": 2.12, "Ga14–O194": 2.07, "In30–O105": 2.35, "In30–O194": 2.15, "In37–O130": 2.18, "Zn49–O61": 2.06, "Zn49–O202": 2.1, "Zn53–O123": 2.23, "Zn56–O107": 2.06, "O107–O200": 1.47, "O194–H246": 0.97, "O244–H247": 0.97}, "broken_bonds_angstrom": {"Ga1–O194": 3.21, "Ga20–O242": 2.79, "In30–O107": 3.49, "In30–O202": 3.0, "Zn49–O100": 2.99, "Zn49–O178": 2.74, "Zn50–O220": 2.82, "Zn54–O61": 2.56, "Zn56–O130": 3.18}}]}, "charge −2": {"r²SCAN": [{"eV_higher": 0.32, "net_spin_moment_mu_B": 0, "new_bonds_angstrom": {"Ga1–O107": 1.95, "Ga9–O231": 2.11, "Ga11–O194": 1.88, "Ga14–O194": 1.92, "In25–O245": 2.15, "In26–O202": 2.33, "In30–O194": 2.31, "In32–O65": 2.24, "In37–O130": 2.21, "In39–O88": 2.24, "In40–O224": 2.32, "Zn49–O61": 2.12, "Zn49–O202": 2.0, "Zn56–O107": 1.97, "O105–H247": 0.98, "O200–H246": 1.04}, "broken_bonds_angstrom": {"Ga1–O245": 3.97, "Ga5–O69": 2.63, "Ga7–O68": 3.06, "Ga11–O176": 2.4, "In25–O202": 2.96, "In26–O79": 2.91, "In30–O202": 3.22, "In32–O237": 2.74, "In40–O88": 3.1, "Zn49–O100": 2.44, "Zn56–O130": 2.78, "Zn56–O194": 3.04, "Zn60–O62": 3.08}}, {"eV_higher": 0.52, "net_spin_moment_mu_B": 0, "new_bonds_angstrom": {"Ga1–O107": 2.05, "Ga9–O231": 2.07, "Ga11–O194": 1.88, "Ga14–O194": 2.09, "Ga18–O188": 2.08, "In25–O245": 2.2, "In28–O212": 2.22, "In30–O194": 2.2, "In37–O63": 2.47, "In37–O130": 2.1, "In39–O88": 2.23, "In40–O224": 2.37, "Zn49–O61": 2.14, "Zn49–O202": 2.05, "Zn56–O107": 2.04, "Zn56–O200": 1.79, "O107–H246": 0.97, "O127–H247": 0.97}, "broken_bonds_angstrom": {"Ga1–O245": 4.16, "Ga5–O69": 2.51, "Ga7–O68": 3.1, "Ga9–O121": 2.34, "Ga11–O176": 2.81, "In22–O220": 3.23, "In25–O202": 3.08, "In26–O79": 3.01, "In28–O223": 3.01, "In32–O237": 2.6, "In37–O188": 2.55, "In40–O88": 3.07, "Zn56–O63": 4.26, "Zn56–O67": 4.12, "Zn56–O130": 5.22, "Zn56–O194": 4.26, "Zn60–O62": 3.11}}, {"eV_higher": 0.97, "net_spin_moment_mu_B": 0, "new_bonds_angstrom": {"Ga1–O107": 1.88, "Ga9–O231": 2.03, "Ga11–O194": 1.89, "Ga14–O194": 1.96, "In25–O245": 2.23, "In30–O194": 2.23, "In32–O65": 2.19, "In37–O63": 2.46, "In37–O130": 2.12, "In39–O88": 2.23, "In40–O224": 2.33, "Zn49–O61": 2.06, "Zn49–O202": 2.05, "Zn53–O123": 2.23, "Zn56–O107": 1.9, "Zn56–O200": 1.81, "O67–H247": 0.98, "O127–H246": 0.98}, "broken_bonds_angstrom": {"Ga1–O245": 4.23, "Ga5–O69": 2.63, "Ga7–O68": 3.04, "Ga9–O121": 2.32, "In25–O202": 2.5, "In26–O79": 3.1, "In32–O237": 3.08, "In37–O67": 2.55, "In40–O88": 3.03, "Zn49–O100": 2.52, "Zn56–O63": 3.9, "Zn56–O67": 3.5, "Zn56–O130": 5.15, "Zn56–O194": 4.15, "Zn60–O62": 3.13}}]}}, "charges_tried_and_not_held_with_the_passivant": {"HSE06": {"+3": "the charge or a change of bonds went elsewhere in the stack"}}, "run_times": ["r²SCAN relaxation in our DFT code, 25 runs (245 to 246 atoms): 91 to 342 s each on 16 vCPUs (AMD EPYC, Intel Xeon).", "search of the defect's forms with the learned potential PET-MAD, 6 runs (244 to 246 atoms): 310 to 801 s each on 16 vCPUs (AMD EPYC, Intel Xeon).", "r²SCAN single point with a search for lower states in our DFT code, 4 runs (245 to 246 atoms): 122 to 147 s each on 16 vCPUs (AMD EPYC).", "r²SCAN rough single points on the proposed forms in our DFT code, 22 runs (244 to 246 atoms): 27 to 167 s each on 16 vCPUs (AMD EPYC, AMD EPYC 9755, Intel Xeon, Intel Xeon 6975P-C).", "r²SCAN relaxation in our DFT code, 166 runs (244 to 246 atoms): 12 to 65 s each on one H100.", "relaxations with a learned potential, and not DFT, 25 runs (244 to 246 atoms): 5 to 26 s each on one shared H100.", "r²SCAN single point with a search for lower states in our DFT code, 12 runs (244 to 246 atoms): 12 to 26 s each on one H100.", "HSE06 relaxation in our DFT code (245 atoms): 22 s on one H200.", "HSE06 single point with a search for lower states in our DFT code, 4 runs (245 to 246 atoms): 34 to 39 s each on one H200.", "HSE06 relaxation in our DFT code, 20 runs (244 to 246 atoms): 18 to 94 s each on one H100.", "HSE06 single point with a search for lower states in our DFT code, 11 runs (244 to 246 atoms): 35 to 75 s each on one H100.", "HISS single point with a search for lower states in our DFT code, 11 runs (244 to 246 atoms): 50 to 94 s each on one H100.", "HISS single point with a search for lower states in our DFT code (245 atoms): 61 s on one H200.", "TASK single point with a search for lower states in our DFT code, 11 runs (244 to 246 atoms): 12 to 43 s each on one H100.", "TASK single point with a search for lower states in our DFT code (245 atoms): 119 s on 16 vCPUs (AMD EPYC).", "r²SCAN displacements of hydrogen in our DFT code (246 atoms): 2,101 s on 16 vCPUs (AMD EPYC 9755).", "HSE06 relaxation in our DFT code, 3 runs (246 atoms): 458 to 739 s each on 16 vCPUs (AMD EPYC, Intel Xeon)."]}